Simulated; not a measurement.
{"material": "amorphous Fe₆₉Ni₁₇P₁₄", "nominal_atomic_percent": {"Fe": 69.0, "Ni": 17.0, "P": 14.0}, "how_its_cells_were_made": "The learned potential PET-OMat-S 1.0 cooled 4 melts of about 100 atoms (starting temperature 1500 to 1700 K) at 17 to 19 K/ps, with its pressure corrected to DFT's, to 45% of their starting temperature, and then to 300 K in a few ps. VASP, in r²SCAN at one k-point, with collinear spin from a ferromagnetic start, then relaxed each glass's atoms and volume at 0 K. So fast a quench leaves more disorder than a real glass has, and the composition may really crystallise or unmix.", "cell": "Number 3 of 4. One cell's values scatter about the glass's.", "atoms_in_the_cell": {"Fe": 69, "Ni": 17, "P": 14}, "structure": {"method": "A learned potential's quench, relaxed in r²SCAN by VASP.", "cubic_cell_side_angstrom": 10.54, "positions_angstrom": {"Fe": [[0.34, 2.2, 9.42], [2.72, 5.58, 6.53], [9.29, 1.38, 3.61], [4.47, 5.48, 4.68], [4.58, 2.3, 1.28], [4.65, 2.6, 8.35], [7.33, 7.85, 10.0], [4.65, 0.46, 3.33], [7.11, 6.81, 7.78], [9.8, 9.05, 6.68], [7.59, 7.97, 3.61], [0.45, 10.19, 2.49], [6.34, 2.15, 10.05], [1.0, 4.18, 10.5], [2.5, 1.25, 2.1], [2.15, 6.26, 9.1], [2.94, 6.19, 2.96], [2.51, 10.02, 4.05], [8.75, 5.58, 3.47], [8.0, 3.29, 5.32], [8.22, 5.56, 9.85], [3.83, 4.29, 10.33], [8.43, 1.09, 8.92], [10.52, 3.75, 3.6], [4.54, 4.68, 2.06], [3.93, 0.56, 7.4], [1.06, 4.02, 6.09], [8.31, 0.75, 6.15], [3.5, 3.18, 6.21], [5.71, 1.71, 5.7], [8.16, 6.81, 1.45], [6.3, 0.49, 7.86], [1.71, 2.1, 4.25], [7.08, 10.24, 10.34], [6.78, 10.24, 4.32], [7.19, 5.95, 5.43], [0.84, 6.14, 4.46], [7.11, 2.69, 7.65], [6.36, 4.2, 3.77], [8.4, 9.87, 2.05], [5.59, 8.86, 8.19], [0.84, 7.01, 6.82], [0.26, 0.3, 5.27], [6.15, 8.95, 1.88], [7.16, 8.71, 6.17], [2.26, 3.65, 2.02], [4.23, 2.87, 3.81], [4.66, 9.5, 5.79], [6.78, 1.9, 3.45], [9.99, 7.84, 2.67], [9.42, 7.19, 8.31], [1.47, 7.95, 0.79], [0.64, 8.59, 4.74], [0.5, 5.71, 2.14], [10.32, 6.52, 10.47], [4.38, 8.44, 3.35], [2.91, 7.63, 5.18], [2.64, 2.1, 10.28], [3.26, 9.61, 1.55], [6.03, 6.45, 2.79], [5.72, 4.25, 6.42], [1.89, 9.68, 6.58], [3.17, 8.03, 7.58], [1.33, 10.4, 0.2], [4.14, 7.23, 1.1], [1.59, 1.78, 7.08], [10.5, 0.17, 8.19], [9.56, 5.14, 5.91], [0.03, 4.85, 8.33]], "Ni": [[8.65, 3.31, 9.64], [9.23, 7.32, 5.23], [6.86, 3.99, 1.15], [8.21, 1.81, 1.19], [9.59, 2.72, 7.44], [4.47, 0.42, 9.8], [6.13, 4.51, 9.16], [3.14, 8.77, 9.75], [0.31, 2.1, 1.5], [0.89, 8.5, 8.82], [9.39, 4.34, 1.14], [2.25, 3.76, 8.35], [8.13, 4.75, 7.62], [9.6, 8.87, 0.03], [4.9, 6.76, 9.31], [4.97, 6.75, 6.78], [8.15, 9.35, 8.29]], "P": [[8.35, 3.39, 2.79], [5.16, 8.91, 10.41], [10.22, 2.41, 5.45], [3.46, 1.04, 5.3], [9.08, 9.6, 4.31], [2.43, 4.38, 4.3], [2.29, 0.04, 8.77], [1.89, 8.12, 2.99], [5.64, 7.54, 4.89], [9.7, 0.54, 0.25], [4.19, 4.98, 8.11], [6.06, 5.89, 0.49], [6.24, 0.7, 1.64], [2.38, 5.75, 0.84]]}}, "density": {"method": "The volume that VASP's r²SCAN gave after the learned potential's quench.", "known_error": "Against 31 measured amorphous metals it was 3% high on average, and its root-mean-square error in a change was 9%.", "g_per_cm3": 7.5}}